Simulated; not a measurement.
{"formula": "Y6ZnSn2", "space_group": "P-62m", "property": "magnetic ground state among collinear orders", "method": {"name": "r²SCAN", "program": "dft", "known_error": "On metals with no moment on V to Ni or in an f shell in our tests, it told rightly whether a magnet has a net moment or is an antiferromagnet in 4 of 7, gave moments to 7 of 18 that have no magnetic order, and made weak magnets' moments several times too large. Its competing phases and elements may have used any of our builds. Put on one zero, their energies agreed within 0.13 meV per atom in nine of ten, but about one magnetic run in fifty ended in another state."}, "notes": ["The moments are spins alone, and a site's is that within a sphere whose radius is about 0.4 of its atom's shortest bond.", "A label such as Y1 counts that element's sites, in the structure's order.", "The values with spin–orbit coupling rest on a further run, with no atom moved and the spins started along c. All the others leave it out.", "The polarisation is averaged over about 0.1 eV.", "r²SCAN can give a metal moments that are too large, or that the real one lacks, and can choose the wrong order."], "caution": "Some of these results are doubtful; see the notes after them.", "values": {"magnetic_order": "ferromagnetic", "kind_of_order_is_decided_in_this_method": true, "net_moment_μB_per_formula_unit": 4.44, "magnetisation_T": 0.2, "site_moments_μB": {"Y1": 0.37, "Y2": 0.28, "Zn": -0.06, "Sn": -0.07}, "spin_polarisation_at_fermi_level_percent": 70, "with_spin_orbit": {"sizes_of_spin_moments_μB": {"Y": {"from": 0.26, "to": 0.37}}, "net_spin_moment_μB_per_formula_unit": 4.3}, "without_it_on_the_same_k_points": {"sizes_of_spin_moments_μB": {"Y": {"from": 0.26, "to": 0.37}}, "net_spin_moment_μB_per_formula_unit": 4.29}, "list_of_orders": [{"order": "parallel spins", "energy_meV_per_magnetic_atom": 0}, {"order": "spins opposed in none of the Y2–Y2 pairs at 3.57 Å, none of the Y1–Y2 pairs at 3.58 Å and 2/3 of the Y2–Y2 pairs at 5.51 Å (0.3 μB on only 2/3 of the Y)", "energy_meV_per_magnetic_atom": 34}, {"order": "spins opposed in 2/3 of the Y2–Y2 pairs at 3.57 Å, all of the Y1–Y2 pairs at 3.58 Å and 2/3 of the Y2–Y2 pairs at 5.51 Å (0.2 μB on only 1/3 of the Y)", "energy_meV_per_magnetic_atom": 72}]}, "structure": {"cell": {"a": 8.3, "c": 4.283}, "sites": [["Y", "3f", 0.4066, 0, 0], ["Y", "3g", 0.7519, 0, 0.5], ["Zn", "1a", 0, 0, 0], ["Sn", "2d", "1/3", "2/3", 0.5]], "relaxed_in": "r²SCAN", "starting_structure": "a calculated one from the Alexandria database"}, "ground_state": {"method": "r²SCAN", "program": "dft", "energy_above_hull_meV_per_atom": 15}, "notes_on_the_results": {"notes": ["By their coarse meshes of k-points, the list's energies can be several meV off.", "This is the lowest state found from seven collinear starts. The list's distances and energies, per Y, are from rougher runs with fewer k-points, on the structure relaxed from parallel spins. With the two compared states relaxed and with the full k-points, the best other state lies 34 meV per Y higher. The list leaves out further states, from +75 up."]}}